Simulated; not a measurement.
{"formula": "CdB5O7F3", "space_group": "Cmc2_1", "property": "band gap", "method": {"name": "HSE06, without phonons or spin–orbit coupling, but for the values that name the coupling", "program": "dft"}, "values": {"band_gap_eV": 6.59, "gap_type": "direct", "valence_top_at": "Γ", "conduction_bottom_at": "Γ", "least_direct_gap_eV": 6.59, "band_gap_with_spin_orbit_eV": 6.59}, "structure": {"cell": {"a": 9.914, "b": 8.341, "c": 7.779}, "sites": [["Cd", "4a", 0, 0.2339, 0], ["B", "4a", 0, 0.1746, 0.3861], ["B", "8b", 0.1326, 0.369, 0.5853], ["B", "8b", 0.2354, 0.2342, 0.3323], ["O", "4a", 0, 0.3194, 0.504], ["O", "8b", 0.1157, 0.1726, 0.2766], ["O", "8b", 0.1437, 0.2962, 0.7543], ["O", "8b", 0.2431, 0.3258, 0.476], ["F", "4a", 0, 0.0378, 0.4976], ["F", "8b", 0.1299, 0.4614, 0.1021]], "relaxed_in": "r²SCAN", "starting_structure": "a guess, made by putting other elements into another crystal's structure, and relaxing or resizing it with learned potentials"}, "ground_state": {"method": "r²SCAN", "program": "dft", "energy_above_hull_meV_per_atom": 0, "band_gap_eV": 5.33, "magnetic_order": "none"}, "notes_on_the_results": {"notes": ["Spin–orbit coupling doesn't change the gap in r²SCAN on this structure, and so is taken not to change HSE06's."], "on_the_method": {"known_error": "In our tests on 19 crystals other than halides to which it gave over 6 eV, HSE06 missed the measured gap, mostly an edge of absorption, by 0.65 eV on average, and was usually too narrow."}}, "run_times": {"this_property": ["HSE06 single point with band energies (32 atoms, 3×3×3 k-mesh, bands at 5 k-points): 56 s on 16 vCPUs (Intel Xeon).", "r²SCAN+SOC single point with band energies (32 atoms, 32 k-points, with a search for the band edges over many further k-points): 2.0 min on 16 vCPUs (Intel Xeon).", "Together these used 47 vCPU-minutes.", "Of these, the runs added for a study of the band edges with spin–orbit coupling (methods run: r²SCAN+SOC) used 32 vCPU-minutes.", "A calculation may also rest on runs that weren't added for it."]}}